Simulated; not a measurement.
{"formula": "La2Ni4SbAs3", "space_group": "P-4m2", "property": "orbital make-up of the electronic states", "method": {"name": "r²SCAN, with Löwdin's projections of the states", "program": "our DFT code", "known_error": "In our tests on 61 crystals, our DFT code and VASP agreed within 0.05 eV on a centre and 1 point on a share nine times in ten, but another choice of orbitals often changes a share by 10 to 60% of itself, and typically moves a centre by 0.1 eV, or by 0.3 for an early metal's d and 0.7 for a metal's p."}, "notes": ["Our DFT code projects the states on free atoms' orbitals, made orthogonal by Löwdin's method, and our own script averages over energy, so counts and shares are approximate.", "A shell's centre is the mean energy of the middle 80% of its filled states, over all its element's atoms, and its marks are the means around their 10% and 90% points. Its count includes its share of the bonds, so a formally empty shell has one too.", "Energies are from the Fermi level, and states are counted down to −12 eV, or −17 for La 5d, Sb 5s, Sb 5p, As 4s and As 4p. A shell may have gaps between its marks, so its centre is a mean and needn't be a level. Weight in a distant band can pull a mark far out, and the centre too.", "Densities of states are of both spins, and are converged to about 5%, except beside narrow peaks and in dips. Those at the Fermi level are averaged over about 0.1 eV, so beside a steep edge they take in its tail.", "The rest of the states lies in shells that aren't named, such as most elements' outer s, or in no orbital, as between the atoms. Most metals' empty p shells aren't projected on, so their neighbours' counts and shares take in part of that weight.", "The d shell of La is wide enough to take in part of the neighbours' states, so its weight in the filled states and at the Fermi level can be too high.", "The f shell of La is empty in the free atom, so its count is mixed in from other states, and its weight in the filled states and at the Fermi level depends much on the projection.", "These states are calculated without spin–orbit coupling, which would split Sb 5p."], "structure": {"cell": {"a": 4.299, "c": 9.644}, "sites": [["La", "2g", 0, 0.5, 0.2343], ["Ni", "1a", 0, 0, 0], ["Ni", "1b", 0.5, 0.5, 0], ["Ni", "2g", 0, 0.5, 0.6285], ["Sb", "1c", 0.5, 0.5, 0.5], ["As", "1d", 0, 0, 0.5], ["As", "2g", 0, 0.5, 0.8766]], "relaxed_in": "r²SCAN", "starting_structure": "a calculated one from the Alexandria database"}, "values": {"filled_shells": {"La 5d": {"electrons_per_atom": 2.3, "centre_eV": null, "lower_mark_eV": null, "upper_mark_eV": -0.5}, "La 4f": {"electrons_per_atom": 0.2, "centre_eV": -1.89, "lower_mark_eV": -5.1, "upper_mark_eV": -0.3}, "Ni 3d": {"electrons_per_atom": 8.9, "centre_eV": -1.96, "lower_mark_eV": -3.7, "upper_mark_eV": -0.8}, "Sb 5s": {"electrons_per_atom": 1.5, "centre_eV": -10.03, "lower_mark_eV": -12.3, "upper_mark_eV": -4.0}, "Sb 5p": {"electrons_per_atom": 3.3, "centre_eV": -4.1, "lower_mark_eV": null, "upper_mark_eV": -1.1}, "As 4s": {"electrons_per_atom": 1.6, "centre_eV": -11.64, "lower_mark_eV": -12.6, "upper_mark_eV": -7.1}, "As 4p": {"electrons_per_atom": 3.7, "centre_eV": -4.01, "lower_mark_eV": -5.9, "upper_mark_eV": -1.2}}, "states_at_the_fermi_level_per_eV_per_atom": 0.44, "mean_states_per_eV_per_atom_in_ranges_from_the_fermi_level": {"−1.5 to 0 eV": 0.9, "−0.3 to 0 eV": 0.56, "0 to 0.3 eV": 0.43, "0 to 1.5 eV": 0.32}, "shares_at_the_fermi_level_percent": {"Ni 3d": 50, "As 4p": 19, "La 5d": 16, "Sb 5p": 5, "La 4f": 3, "As 4s": 2, "Sb 5s": 1, "the rest": 5}, "states_at_the_fermi_level_per_eV_per_atom_of_its_element": {"La 5d": 0.34, "La 4f": 0.074, "Ni 3d": 0.54, "Sb 5s": 0.032, "Sb 5p": 0.2, "As 4s": 0.022, "As 4p": 0.28}}, "ground_state": {"method": "r²SCAN", "program": "our DFT code", "energy_above_hull_meV_per_atom": 49, "magnetic_order": "none"}, "notes_on_the_results": {"notes": ["Part of La 5d lies far down, among the s bands, which pull its lower mark down to −9.2 eV, and can pull its centre too, which comes out at −3.03 eV, so neither is given as a value.", "Part of Sb 5p lies far down, among the s bands, which pull its lower mark down to −7.5 eV, so that isn't given as a value.", "Within 1.5 eV of the Fermi level the density of states, per eV and atom and averaged over about 0.1 eV, is highest (2.11) at the lower end of that range. Within 1.5 eV of the Fermi level it is lowest (0.24) at +1.00 eV."]}, "run_times": {"this_property": ["Our DFT code, r²SCAN single point with density of states (10 atoms, 256 k-points, 1,575-point k-mesh for the density of states): 32 s on 16 vCPUs (AMD EPYC)."]}}